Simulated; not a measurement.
{"formula": "CsHICl", "space_group": "Pm", "property": "band gap", "method": {"name": "HSE06, without phonons or spin–orbit coupling, but for the values that name the coupling", "program": "dft"}, "notes": ["The change that spin–orbit coupling makes to the gap is from HSE06 made self-consistent with it.", "Coordinates of k are in the reciprocal axes of the conventional cell."], "values": {"band_gap_eV": 4.98, "gap_type": "indirect, but nearly direct", "valence_top_at": "zone-boundary point k = (0, 0, 0.5)", "conduction_bottom_at": "Γ", "least_direct_gap_eV": 4.99, "least_direct_gap_at": "Γ", "band_gap_with_spin_orbit_eV": 4.72, "gap_type_with_spin_orbit": "direct, or nearly so", "least_direct_gap_with_spin_orbit_eV": 4.72}, "structure": {"cell": {"a": 5.959, "b": 4.872, "c": 5.432, "beta": 99.8}, "sites": [["Cs", "1a", 0, 0, 0], ["H", "1b", 0.227, 0.5, 0.6617], ["I", "1b", 0.5014, 0.5, 0.9782], ["Cl", "1b", 0.0204, 0.5, 0.4965]], "relaxed_in": "r²SCAN+rVV10", "starting_structure": "a calculated one from the Alexandria database"}, "ground_state": {"method": "r²SCAN+rVV10", "program": "dft", "energy_above_hull_meV_per_atom": 49, "band_gap_eV": 4.35, "band_gap_with_spin_orbit_eV": 4.12, "magnetic_order": "none"}, "notes_on_the_results": {"on_the_method": {"known_error": "In our tests on ten ionic halides to which it gave 4 to 6 eV, HSE06 was 1.1 to 2.6 eV narrower than the measured band gap."}}, "run_times": {"this_property": ["HSE06 single point with band energies, 2 runs (4 atoms): 5 s (24 k-points, bands at 1 k-point) and 11 s (36 k-points, bands at 6 k-points) on 16 vCPUs (Intel Xeon).", "HSE06+SOC single point with band energies (4 atoms, 24 k-points, bands at 1 k-point): 31 s on 16 vCPUs (Intel Xeon).", "Together these used 13 vCPU-minutes."]}}